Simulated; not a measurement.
{"formula": "Gd2TeO6", "space_group": "P2_12_12_1", "property": "altermagnetism and spin splitting", "method": {"name": "r²SCAN", "program": "dft", "known_error": "Its classing of a given order agreed with a second analysis for all 137 antiferromagnets in our tests, and r²SCAN overstated the largest splitting by 40% in the one metal that we set against photoemission (Yang et al., arXiv:2405.12575)."}, "notes": ["These values belong to the calculated collinear order, which may well not be the real one, and another order would have others.", "The remaining notes are on the crystal's structure and ground state.", "The gap in r²SCAN is typically 20 to 30% too narrow, by our tests.", "r²SCAN can choose the wrong magnetic order, or give one to a crystal that really has none."], "caution": "Some of these results are doubtful; see the notes after them.", "values": {"is_altermagnet": true, "largest_spin_moment_within_a_sphere_μB": 6.87, "wave_type": "d", "mean_splitting_in_the_top_1_eV_of_filled_states_eV": 0.01, "mean_splitting_in_the_bottom_1_eV_of_empty_states_eV": 0.009, "largest_splitting_in_those_filled_states_eV": 0.059, "is_clearly_below_other_sorts_of_order": false, "best_other_order_less_best_altermagnet_meV_per_magnetic_atom": 0.0}, "structure": {"cell": {"a": 5.333, "b": 9.181, "c": 10.048}, "sites": [["Gd", "4a", 0.0225, 0.104, 0.0388], ["Gd", "4a", 0.0363, 0.2172, 0.6358], ["Te", "4a", 0.0401, 0.4952, 0.1467], ["O", "4a", 0.0798, 0.8474, 0.4726], ["O", "4a", 0.1663, 0.9474, 0.2056], ["O", "4a", 0.1845, 0.639, 0.2601], ["O", "4a", 0.1863, 0.6392, 0.6783], ["O", "4a", 0.2273, 0.113, 0.431], ["O", "4a", 0.2448, 0.5852, 0.0071]], "relaxed_in": "r²SCAN", "starting_structure": "a measured one from the Crystallography Open Database"}, "ground_state": {"method": "r²SCAN", "program": "dft", "energy_above_hull_meV_per_atom": 0, "magnetic_order": "antiferromagnetic", "kind_of_order_is_decided_in_this_method": false}, "notes_on_the_results": {"notes": ["In the calculated order, spins are opposed in all of the Gd1–Gd1 pairs at 3.86 Å and in all of the Gd2–Gd2 pairs at 3.86 Å. An element's sites are numbered as they come in the structure. The real crystal's pattern can be another.", "It is an altermagnet, of d-wave type. No translation or inversion takes one spin's atoms to the other's, but a twofold screw rotation does. So the two spins' bands are split, with a sign that changes across two surfaces through Γ. Of the orders that were searched, the best that isn't an altermagnet lies within 0.5 meV per Gd of it, which is too close to rank. An order that alternates from cell to cell is no altermagnet. For each of the 7 distinct ways to double the cell, the one that is most like this order was also run, with no atom moved from this order's own relaxed structure. The lowest of those, which alternates across the (010) planes, lies within 0.5 meV per Gd of it, which is too close to rank. The energy that is given for the best other order counts the lowest of the doubled cells too.", "The splittings leave out spin–orbit coupling, and are between each band and the same band of the other spin at its k-point. A mean splitting is over a mesh of 251 k-points that is skewed to keep off the planes where symmetry allows no splitting. The largest splitting found in the top 1 eV of the filled states is 0.059 eV, between −0.64 and −0.59 eV from the valence top, at a point near k = (0.1, 0.18, 0.48). Bands are paired in order of energy, which understates a splitting where they cross. Here k is in the reciprocal axes of the conventional cell.", "The remaining notes are on the crystal's structure and ground state.", "The magnetic order is undecided, since the lowest states are too close to rank with confidence."]}, "run_times": {"this_property": ["r²SCAN single point with band energies (36 atoms, 90 k-points, bands at 125 k-points, spin-polarised): 3.6 min on 16 vCPUs (AMD EPYC).", "r²SCAN single point, 8 runs (spin-polarised): from 50 s (36 atoms, 64 k-points) to 1.7 min (72 atoms, 32 k-points) on 16 vCPUs (AMD EPYC), summing to 10 min.", "Together these used 3.8 vCPU-hours."]}}